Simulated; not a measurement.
{"formula": "C32H36N2O4S2", "space_group": "P-1", "property": "effective masses", "method": {"name": "r²SCAN+rVV10 without spin–orbit coupling or phonons, as the bare bands' conductivity masses, averaged over each edge's carriers at 300 K", "program": "The DFT code and BoltzTraP2 26.3.1"}, "notes": ["A carrier's mass is the harmonic mean over directions.", "The distance to the next band is the least at one k-point, among the states within 0.1 eV of the edge.", "Values are capped at 50 mₑ. A heavier mass is only rough, and the interpolation's noise can make it far too light.", "Coordinates of k are in the reciprocal axes of the conventional cell.", "The remaining notes are on the crystal's structure and ground state.", "In a crystal of molecules, the gap in r²SCAN+rVV10 was typically 35 to 45% narrower than by G₀W₀ in our tests."], "values": {"electron_mass_mₑ": 3.4, "electron_masses_by_direction_mₑ": {"at 17° from a": 1.4, "at 7° from b": 6.4, "at 2° from the normal to the ab plane": "over 50"}, "electron_density_of_states_mass_mₑ": 4.1, "effective_density_of_conduction_states_at_300_K_per_cm3": 2.1e+20, "conduction_bottom_at": "zone-boundary point k = (0.5, −0.5, 0)", "distance_to_the_next_conduction_band_eV": 0.57, "hole_mass_mₑ": 3.1, "hole_masses_by_direction_mₑ": {"along [110]": 1.1, "at 5° from [1−10]": 16, "normal to the ab plane": "over 50"}, "hole_density_of_states_mass_mₑ": 5.0, "effective_density_of_valence_states_at_300_K_per_cm3": 2.8e+20, "valence_top_at": "zone-boundary point k = (0, 0.5, 0)", "distance_to_the_next_valence_band_eV": 0.86}, "structure": {"cell": {"a": 8.405, "b": 9.044, "c": 10.09, "alpha": 105.46, "beta": 104.25, "gamma": 99.95}, "sites": [["C", "2i", 0.0001, 0.2597, 0.2353], ["C", "2i", 0.0208, 0.242, 0.5557], ["C", "2i", 0.0581, 0.1597, 0.6544], ["C", "2i", 0.0669, 0.9033, 0.2944], ["C", "2i", 0.0688, 0.6115, 0.8139], ["C", "2i", 0.1438, 0.7383, 0.4878], ["C", "2i", 0.1473, 0.3265, 0.3705], ["C", "2i", 0.1533, 0.3129, 0.5051], ["C", "2i", 0.1887, 0.6754, 0.9677], ["C", "2i", 0.2311, 0.8845, 0.3392], ["C", "2i", 0.268, 0.8003, 0.4353], ["C", "2i", 0.2631, 0.5486, 0.014], ["C", "2i", 0.351, 0.1805, 0.0443], ["C", "2i", 0.3675, 0.9494, 0.2857], ["C", "2i", 0.4155, 0.4552, 0.4873], ["C", "2i", 0.4466, 0.1234, 0.1597], ["H", "2i", 0.0378, 0.4829, 0.1944], ["H", "2i", 0.0382, 0.9672, 0.2187], ["H", "2i", 0.0444, 0.1917, 0.1507], ["H", "2i", 0.101, 0.8229, 0.7506], ["H", "2i", 0.1339, 0.5568, 0.7401], ["H", "2i", 0.1193, 0.724, 0.0406], ["H", "2i", 0.1718, 0.6687, 0.559], ["H", "2i", 0.1848, 0.1424, 0.6877], ["H", "2i", 0.1615, 0.4469, 0], ["H", "2i", 0.2522, 0.082, 0.9606], ["H", "2i", 0.293, 0.2717, 0.0913], ["H", "2i", 0.2906, 0.7756, 0.9779], ["H", "2i", 0.3413, 0.5928, 0.1272], ["H", "2i", 0.3413, 0.5049, 0.948], ["H", "2i", 0.3947, 0.7835, 0.4668], ["H", "2i", 0.4367, 0.2311, 0.993], ["H", "2i", 0.511, 0.0346, 0.119], ["H", "2i", 0.4586, 0.7786, 0.7522], ["O", "2i", 0.3243, 0.0534, 0.2186], ["O", "2i", 0.5022, 0.9141, 0.2999], ["N", "2i", 0.2955, 0.4068, 0.3628], ["S", "2i", 0.3557, 0.4029, 0.6239]], "relaxed_in": "r²SCAN+rVV10", "starting_structure": "a measured one from the Crystallography Open Database"}, "ground_state": {"method": "r²SCAN+rVV10", "program": "dft", "energy_above_hull_meV_per_atom": 149, "magnetic_order": "none"}, "notes_on_the_results": {"notes": ["Electrons, whose edge lies at the zone-boundary point k = (0.5, −0.5, 0): 1.39 mₑ at 17° from a, 6.37 at 7° from b and 66 at 2° from the normal to the ab plane, with a harmonic mean of 3.37. Their density-of-states mass, with all bands and valleys, is 4.12 mₑ. At the edge's own wavevector, the next band lies 0.77 eV higher. Among the states within 0.1 eV of the edge, that vertical distance falls to about 0.57 eV.", "Holes, whose edge lies at the zone-boundary point k = (0, 0.5, 0): 1.11 mₑ along [110], 15.9 at 5° from [1−10] and 95 normal to the ab plane, with a harmonic mean of 3.08. Their density-of-states mass, with all bands and valleys, is 5.03 mₑ. At the edge's own wavevector, the next band lies 1.12 eV lower. Among the states within 0.1 eV of the edge, that vertical distance falls to about 0.86 eV.", "The remaining notes are on the crystal's structure and ground state.", "Its volume ends 8% smaller than in the measured structure from which it began. The calculation leaves out thermal and zero-point expansion."], "on_the_method": {"known_error": "We have no test on crystals of molecules or on bands as narrow as its electrons' and holes', whose masses depend strongly on the functional, and whose real carriers often hop as small polarons."}}, "run_times": {"this_property": ["r²SCAN+rVV10 single point with band energies, 4 runs (76 atoms, 18 k-points): from 14 s (bands at 50 k-points) to 47 s (bands at 320 k-points) on 16 vCPUs (AMD EPYC), summing to 2.4 min.", "BoltzTraP2, band interpolation and Boltzmann transport (76 atoms, 2 bands, 303 irreducible k-points): 3 s on 4 vCPUs (AMD EPYC).", "Together these used 38 vCPU-minutes."]}}